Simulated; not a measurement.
{"formula": "CaAgGa", "space_group": "C2/m", "property": "electric field gradients and quadrupole couplings", "method": {"name": "r²SCAN", "program": "dft", "known_error": "In our tests on 74 crystals, 83 quadrupole couplings of various elements lay typically 10% from the measured ones, and within 25% four times in five, though small ones can be far off."}, "notes": ["The gradients are for atoms at rest. Vzz is the tensor's principal value of largest size. A coupling is the size of eQVzz/h, for the isotope's tabulated quadrupole moment Q (Stone, IAEA, INDC(NDS)-0833, 2021)."], "caution": "Some of these results are doubtful; see the notes after them.", "values": {"sites": {"Ca": {"Vzz_1e21_V_per_m2": 0.58, "asymmetry": 0.49, "isotope": "43Ca", "quadrupole_coupling_size_MHz": 0.572, "highest_NQR_line_MHz": 0.12}, "Ag": {"Vzz_1e21_V_per_m2": -6.54, "asymmetry": 0.46}, "Ga": {"Vzz_1e21_V_per_m2": 5.09, "asymmetry": 0.29, "Vzz_axis": "at 70° to its shortest bond (to Ga)", "isotope": "69Ga", "quadrupole_coupling_size_MHz": 21.0, "highest_NQR_line_MHz": 10.7}}}, "structure": {"cell": {"a": 10.449, "b": 4.667, "c": 7.442, "beta": 133.27}, "sites": [["Ca", "4i", 0.0481, 0, 0.3031], ["Ag", "4i", 0.3255, 0, 0.2583], ["Ga", "4i", 0.3402, 0, 0.8892]], "relaxed_in": "r²SCAN", "starting_structure": "a calculated one from the Open Quantum Materials Database"}, "ground_state": {"method": "r²SCAN", "program": "dft", "energy_above_hull_meV_per_atom": 24, "magnetic_order": "none"}, "notes_on_the_results": {"notes": ["By Löwdin's projections, Ga's p orbital along the axis of Vzz holds 0.85 electrons, and the two across it 0.92 each on average. These counts move charge from anions to cations, so they compare only between sites with like neighbours, and to about 0.03 electron. In our tests an imbalance of under 0.2 electron followed the gradient poorly.", "At Ca and Ag, a coarser mesh of k-points may change the gradient by up to a quarter, or by 0.04 × 10²¹ V/m² where it is small.", "The remaining notes are on the crystal's structure and ground state.", "The crystal lies 24 meV per atom above another structure of this formula, one built by analogy with a form of CeAgGa, in space group Imm2."]}, "run_times": {"this_property": ["r²SCAN single point with electric field gradients, 2 runs (6 atoms): 12 s (1,440 k-points) and 25 s (3,072 k-points) on 16 vCPUs (AMD EPYC).", "r²SCAN single point (6 atoms, 768 k-points): 40 s on 4 vCPUs (AMD EPYC).", "Together these used 13 vCPU-minutes."]}}